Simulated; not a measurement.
{"formula": "Ag2GaBi", "space_group": "R-3m", "property": "plasma frequency and Fermi velocity", "method": {"name": "r²SCAN", "program": "The DFT code and BoltzTraP2 26.3.1", "known_error": "In our tests on 28 metals, its plasma frequencies missed the measured ones by 13% in the median and were mostly too high, most of all in the magnets Fe and FeSn, at 1.7 and 2.6 times the measured."}, "notes": ["BoltzTraP2 interpolated the bands from 264 irreducible k-points. The sums over the Fermi surface are at 300 K, without spin–orbit coupling. The plasma frequency is Drude's, unscreened. All electrons are taken to have one mean free path λ, which isn't calculated. Correlations that make electrons heavier are left out."], "structure": {"cell": {"a": 4.476, "c": 14.992}, "sites": [["Ag", "6c", 0, 0, 0.2823], ["Ga", "3a", 0, 0, 0], ["Bi", "3b", 0, 0, 0.5]], "relaxed_in": "r²SCAN", "starting_structure": "a calculated one from the Alexandria database"}, "values": {"plasma_frequency_eV": 6.76, "rms_fermi_velocity_1e5_m_per_s": 10.4, "resistivity_times_mean_free_path_1e-16_ohm_m2": 11.6, "lowest_plasma_frequency_eV": 6.62, "highest_plasma_frequency_eV": 7.05, "resistivity_times_mean_free_path_along_best_axis_1e-16_ohm_m2": 11.3, "resistivity_times_mean_free_path_along_worst_axis_1e-16_ohm_m2": 11.7}, "ground_state": {"method": "r²SCAN", "program": "dft", "energy_above_hull_meV_per_atom": 152, "magnetic_order": "none"}, "notes_on_the_results": {"notes": ["The plasma frequency is 6.62 eV in the ab plane and 7.05 along c, with a root mean square of 6.76. On their own k-mesh, these sums have 0.35 states per eV and atom at the Fermi level.", "The resistivity times λ is 11.7 × 10⁻¹⁶ Ω m² in the ab plane and 11.3 along c, with a harmonic mean of 11.6."]}, "run_times": {"this_property": ["r²SCAN single point with band energies, 3 runs (4 atoms, 675 k-points): from 10 s (bands at 111 k-points) to 27 s (bands at 320 k-points) on 4 vCPUs (Intel Xeon), summing to 53 s.", "BoltzTraP2, band interpolation and Boltzmann transport, 2 runs (4 atoms, 5 bands): 7 s (264 irreducible k-points) and 9 s (111 irreducible k-points) on 4 vCPUs (AMD EPYC).", "Together these used 4.6 vCPU-minutes."]}}